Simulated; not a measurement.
{"material": "amorphous Ti₀.₈La₀.₂O₁.₃₈N₀.₃₅ on 4H-SiC", "family": "amorphous insulators on GaN and silicon carbide", "design": {"channel": "4H-SiC", "host": "Ti", "guest": "La", "share": 0.2, "nitrogen": 0.2}, "what": "one periodic stack of amorphous Ti₀.₈La₀.₂O₁.₃₈N₀.₃₅ and 4H-SiC(0001), with two interfaces", "formula": "La7Ti29C120H24N15O58Si120", "method": "Quenched from the melt with the learned potential PET-MAD, and partly relaxed in r²SCAN with the channel's inner planes held. The barriers use this stack's line-up, HSE06 edges for the channel, and dielectric-dependent PBE0 edges for the vibrating glass. The channel is two mirrored halves, whose backs are capped with hydrogen and face each other across a gap.", "check_against_measurements": {"summary": "Barriers for holes were compared with 18 photoemission values from three groups, mostly of simple oxides on GaN. A change of insulator within one group's values was 0.63 eV off, against 1.03 eV for predicting no change, but among the metal oxides alone it was hardly better than predicting no change. Barriers for electrons failed the same check (1.6 eV off, no better than no change), and oxynitrides, the interface's own dipole and the other properties are unchecked.", "properties": {"barrier for holes": {"bar": "missed, with an error in a change of 0.63 eV, where 0.5 was allowed and predicting no change gives 1.03", "least_change_taken_as_resolved": "0.65 eV"}}, "failed": {"barrier for electrons": "an error in a change of 1.63 eV, against a bar of 0.50 and 1.60 for predicting no change"}}, "known_limit": "Against 12 measured cases on GaN and SiC, ten of this method's conduction edges were within about 0.8 eV, as often high as low. MgO's was about 3 eV too low, and that of an oxide of Al and Ti 1.5 eV too high. So a change in the barrier for electrons between insulators was no better than predicting none.", "caveats": ["By our own rule, a cell is partly crystallised if its cations' strongest Bragg peak is over half a perfect crystal's. Glassy ones have 0.15 to 0.4 of it, and some lie between.", "The hybrid's gaps of these glasses can miss those of real films by about 2 eV either way. Silica's is 9.9 eV against a measured 8.9 (Afanas'ev and Stesmans, 2000), and MgO's barriers on GaN are 2.3 eV for holes and 0.1 for electrons, against a measured 1.2 and 2.8 (Supardan and colleagues, 2019)."], "quench_ps": 13.8, "partly_crystallised": false, "strongest_bragg_peak_of_the_cations": 0.209, "barriers_ev": {"electrons": -0.758, "holes": 1.176}, "r2scan_gap_at_one_k_point_ev": 1.741, "largest_force_left_ev_angstrom": 0.111, "structure_from_learned_potential": {"lattice_angstrom": [[9.228, 5.328, 0.0], [-9.228, 5.328, 0.0], [0.0, 0.0, 43.785]], "sites_fractional": [["Si", 0.9971, 0.5008, 0.6237], ["Si", 0.1677, 0.8328, 0.626], ["Si", 0.9986, 0.0012, 0.6271], ["Si", 0.1642, 0.3368, 0.623], ["Si", 0.3299, 0.6648, 0.6254], ["Si", 0.3346, 0.168, 0.6255], ["Si", 0.4924, 0.4989, 0.627], ["Si", 0.6647, 0.8335, 0.6273], ["Si", 0.4988, 0.0031, 0.627], ["Si", 0.6656, 0.3324, 0.6256], ["Si", 0.8254, 0.6602, 0.6286], ["Si", 0.8373, 0.1685, 0.6269], ["C", 0.1657, 0.667, 0.6105], ["C", 0.332, 0.0002, 0.6114], ["C", 0.1656, 0.1667, 0.6119], ["C", 0.3319, 0.5015, 0.6102], ["C", 0.4976, 0.8342, 0.613], ["C", 0.4997, 0.3356, 0.6117], ["C", 0.6629, 0.6649, 0.6129], ["C", 0.8326, 0.9998, 0.6121], ["C", 0.6681, 0.1665, 0.6123], ["C", 0.8298, 0.5, 0.6114], ["C", 0.9962, 0.8308, 0.6142], ["C", 0.997, 0.3345, 0.6102], ["Si", 0.1669, 0.6669, 0.568], ["Si", 0.3332, 0.9999, 0.5685], ["Si", 0.1663, 0.1661, 0.5685], ["Si", 0.3336, 0.5007, 0.5678], ["Si", 0.4996, 0.8337, 0.5691], ["Si", 0.5001, 0.3341, 0.5686], ["Si", 0.6661, 0.6661, 0.5692], ["Si", 0.8331, 0.9999, 0.5689], ["Si", 0.6671, 0.1664, 0.5689], ["Si", 0.8323, 0.5002, 0.5684], ["Si", 0.9987, 0.8326, 0.5694], ["Si", 0.9989, 0.3333, 0.5677], ["C", 0.1667, 0.5, 0.5541], ["C", 0.3333, 0.8333, 0.5541], ["C", 0.1667, 1.0, 0.5541], ["C", 0.3333, 0.3333, 0.5541], ["C", 0.5, 0.6667, 0.5541], ["C", 0.5, 0.1667, 0.5541], ["C", 0.6667, 0.5, 0.5541], ["C", 0.8333, 0.8333, 0.5541], ["C", 0.6667, 1.0, 0.5541], ["C", 0.8333, 0.3333, 0.5541], ["C", 0.0, 0.6667, 0.5541], ["C", 0.0, 0.1667, 0.5541], ["Si", 0.1667, 0.5, 0.5109], ["Si", 0.3333, 0.8333, 0.5109], ["Si", 0.1667, 1.0, 0.5109], ["Si", 0.3333, 0.3333, 0.5109], ["Si", 0.5, 0.6667, 0.5109], ["Si", 0.5, 0.1667, 0.5109], ["Si", 0.6667, 0.5, 0.5109], ["Si", 0.8333, 0.8333, 0.5109], ["Si", 0.6667, 1.0, 0.5109], ["Si", 0.8333, 0.3333, 0.5109], ["Si", 0.0, 0.6667, 0.5109], ["Si", 0.0, 0.1667, 0.5109], ["C", 0.1667, 0.6667, 0.4965], ["C", 0.3333, 0.0, 0.4965], ["C", 0.1667, 0.1667, 0.4965], ["C", 0.3333, 0.5, 0.4965], ["C", 0.5, 0.8333, 0.4965], ["C", 0.5, 0.3333, 0.4965], ["C", 0.6667, 0.6667, 0.4965], ["C", 0.8333, 0.0, 0.4965], ["C", 0.6667, 0.1667, 0.4965], ["C", 0.8333, 0.5, 0.4965], ["C", 0.0, 0.8333, 0.4965], ["C", 0.0, 0.3333, 0.4965], ["Si", 0.1667, 0.6667, 0.4534], ["Si", 0.3333, 0.0, 0.4534], ["Si", 0.1667, 0.1667, 0.4534], ["Si", 0.3333, 0.5, 0.4534], ["Si", 0.5, 0.8333, 0.4534], ["Si", 0.5, 0.3333, 0.4534], ["Si", 0.6667, 0.6667, 0.4534], ["Si", 0.8333, 0.0, 0.4534], ["Si", 0.6667, 0.1667, 0.4534], ["Si", 0.8333, 0.5, 0.4534], ["Si", 0.0, 0.8333, 0.4534], ["Si", 0.0, 0.3333, 0.4534], ["C", 1.0, 0.5, 0.4391], ["C", 0.1667, 0.8333, 0.4391], ["C", 0.0, 0.0, 0.4391], ["C", 0.1667, 0.3333, 0.4391], ["C", 0.3333, 0.6667, 0.4391], ["C", 0.3333, 0.1667, 0.4391], ["C", 0.5, 0.5, 0.4391], ["C", 0.6667, 0.8333, 0.4391], ["C", 0.5, 1.0, 0.4391], ["C", 0.6667, 0.3333, 0.4391], ["C", 0.8333, 0.6667, 0.4391], ["C", 0.8333, 0.1667, 0.4391], ["Si", 1.0, 0.5, 0.3959], ["Si", 0.1667, 0.8333, 0.3959], ["Si", 0.0, 0.0, 0.3959], ["Si", 0.1667, 0.3333, 0.3959], ["Si", 0.3333, 0.6667, 0.3959], ["Si", 0.3333, 0.1667, 0.3959], ["Si", 0.5, 0.5, 0.3959], ["Si", 0.6667, 0.8333, 0.3959], ["Si", 0.5, 1.0, 0.3959], ["Si", 0.6667, 0.3333, 0.3959], ["Si", 0.8333, 0.6667, 0.3959], ["Si", 0.8333, 0.1667, 0.3959], ["C", 0.1667, 0.6667, 0.3815], ["C", 0.3333, 0.0, 0.3815], ["C", 0.1667, 0.1667, 0.3815], ["C", 0.3333, 0.5, 0.3815], ["C", 0.5, 0.8333, 0.3815], ["C", 0.5, 0.3333, 0.3815], ["C", 0.6667, 0.6667, 0.3815], ["C", 0.8333, 0.0, 0.3815], ["C", 0.6667, 0.1667, 0.3815], ["C", 0.8333, 0.5, 0.3815], ["C", 0.0, 0.8333, 0.3815], ["C", 0.0, 0.3333, 0.3815], ["H", 0.1667, 0.6667, 0.357], ["H", 0.3333, 0.0, 0.357], ["H", 0.1667, 0.1667, 0.357], ["H", 0.3333, 0.5, 0.357], ["H", 0.5, 0.8333, 0.357], ["H", 0.5, 0.3333, 0.357], ["H", 0.6667, 0.6667, 0.357], ["H", 0.8333, 0.0, 0.357], ["H", 0.6667, 0.1667, 0.357], ["H", 0.8333, 0.5, 0.357], ["H", 0.0, 0.8333, 0.357], ["H", 0.0, 0.3333, 0.357], ["Si", 0.004, 0.5023, 0.999], ["Si", 0.1638, 0.8312, 0.0005], ["Si", 0.9977, 0.004, 0.9974], ["Si", 0.166, 0.3346, 0.001], ["Si", 0.3338, 0.6663, 0.9995], ["Si", 0.3295, 0.1667, 0.9989], ["Si", 0.5006, 0.4987, 0.0009], ["Si", 0.667, 0.8338, 0.0009], ["Si", 0.4967, 0.9954, 0.9984], ["Si", 0.6678, 0.3313, 0.9982], ["Si", 0.8322, 0.6677, 0.0023], ["Si", 0.8317, 0.168, 0.9987], ["C", 0.1681, 0.6666, 0.0147], ["C", 0.3322, 0.9999, 0.0132], ["C", 0.1642, 0.1666, 0.0142], ["C", 0.334, 0.5004, 0.0144], ["C", 0.499, 0.8323, 0.014], ["C", 0.5005, 0.3313, 0.0134], ["C", 0.6656, 0.6665, 0.0155], ["C", 0.8329, 0.0021, 0.014], ["C", 0.6637, 0.1639, 0.0133], ["C", 0.8342, 0.4994, 0.0137], ["C", 0.9989, 0.8371, 0.014], ["C", 0.9984, 0.3339, 0.014], ["Si", 0.1669, 0.6664, 0.0575], ["Si", 0.3335, 0.0002, 0.0569], ["Si", 0.1658, 0.1661, 0.0572], ["Si", 0.3334, 0.5002, 0.0576], ["Si", 0.4997, 0.8334, 0.0573], ["Si", 0.5002, 0.3326, 0.057], ["Si", 0.6665, 0.6667, 0.0581], ["Si", 0.8338, 0.0008, 0.0571], ["Si", 0.6659, 0.1659, 0.0569], ["Si", 0.8335, 0.4994, 0.0572], ["Si", 1.0, 0.8348, 0.0573], ["Si", 0.9994, 0.3333, 0.0573], ["C", 0.1667, 0.5, 0.0718], ["C", 0.3333, 0.8333, 0.0718], ["C", 0.1667, 1.0, 0.0718], ["C", 0.3333, 0.3333, 0.0718], ["C", 0.5, 0.6667, 0.0718], ["C", 0.5, 0.1667, 0.0718], ["C", 0.6667, 0.5, 0.0718], ["C", 0.8333, 0.8333, 0.0718], ["C", 0.6667, 1.0, 0.0718], ["C", 0.8333, 0.3333, 0.0718], ["C", 0.0, 0.6667, 0.0718], ["C", 0.0, 0.1667, 0.0718], ["Si", 0.1667, 0.5, 0.115], ["Si", 0.3333, 0.8333, 0.115], ["Si", 0.1667, 1.0, 0.115], ["Si", 0.3333, 0.3333, 0.115], ["Si", 0.5, 0.6667, 0.115], ["Si", 0.5, 0.1667, 0.115], ["Si", 0.6667, 0.5, 0.115], ["Si", 0.8333, 0.8333, 0.115], ["Si", 0.6667, 1.0, 0.115], ["Si", 0.8333, 0.3333, 0.115], ["Si", 0.0, 0.6667, 0.115], ["Si", 0.0, 0.1667, 0.115], ["C", 0.1667, 0.6667, 0.1294], ["C", 0.3333, 0.0, 0.1294], ["C", 0.1667, 0.1667, 0.1294], ["C", 0.3333, 0.5, 0.1294], ["C", 0.5, 0.8333, 0.1294], ["C", 0.5, 0.3333, 0.1294], ["C", 0.6667, 0.6667, 0.1294], ["C", 0.8333, 0.0, 0.1294], ["C", 0.6667, 0.1667, 0.1294], ["C", 0.8333, 0.5, 0.1294], ["C", 0.0, 0.8333, 0.1294], ["C", 0.0, 0.3333, 0.1294], ["Si", 0.1667, 0.6667, 0.1725], ["Si", 0.3333, 0.0, 0.1725], ["Si", 0.1667, 0.1667, 0.1725], ["Si", 0.3333, 0.5, 0.1725], ["Si", 0.5, 0.8333, 0.1725], ["Si", 0.5, 0.3333, 0.1725], ["Si", 0.6667, 0.6667, 0.1725], ["Si", 0.8333, 0.0, 0.1725], ["Si", 0.6667, 0.1667, 0.1725], ["Si", 0.8333, 0.5, 0.1725], ["Si", 0.0, 0.8333, 0.1725], ["Si", 0.0, 0.3333, 0.1725], ["C", 1.0, 0.5, 0.1868], ["C", 0.1667, 0.8333, 0.1868], ["C", 0.0, 0.0, 0.1868], ["C", 0.1667, 0.3333, 0.1868], ["C", 0.3333, 0.6667, 0.1868], ["C", 0.3333, 0.1667, 0.1868], ["C", 0.5, 0.5, 0.1868], ["C", 0.6667, 0.8333, 0.1868], ["C", 0.5, 1.0, 0.1868], ["C", 0.6667, 0.3333, 0.1868], ["C", 0.8333, 0.6667, 0.1868], ["C", 0.8333, 0.1667, 0.1868], ["Si", 1.0, 0.5, 0.23], ["Si", 0.1667, 0.8333, 0.23], ["Si", 0.0, 0.0, 0.23], ["Si", 0.1667, 0.3333, 0.23], ["Si", 0.3333, 0.6667, 0.23], ["Si", 0.3333, 0.1667, 0.23], ["Si", 0.5, 0.5, 0.23], ["Si", 0.6667, 0.8333, 0.23], ["Si", 0.5, 1.0, 0.23], ["Si", 0.6667, 0.3333, 0.23], ["Si", 0.8333, 0.6667, 0.23], ["Si", 0.8333, 0.1667, 0.23], ["C", 0.1667, 0.6667, 0.2444], ["C", 0.3333, 0.0, 0.2444], ["C", 0.1667, 0.1667, 0.2444], ["C", 0.3333, 0.5, 0.2444], ["C", 0.5, 0.8333, 0.2444], ["C", 0.5, 0.3333, 0.2444], ["C", 0.6667, 0.6667, 0.2444], ["C", 0.8333, 0.0, 0.2444], ["C", 0.6667, 0.1667, 0.2444], ["C", 0.8333, 0.5, 0.2444], ["C", 0.0, 0.8333, 0.2444], ["C", 0.0, 0.3333, 0.2444], ["H", 0.1667, 0.6667, 0.2689], ["H", 0.3333, 0.0, 0.2689], ["H", 0.1667, 0.1667, 0.2689], ["H", 0.3333, 0.5, 0.2689], ["H", 0.5, 0.8333, 0.2689], ["H", 0.5, 0.3333, 0.2689], ["H", 0.6667, 0.6667, 0.2689], ["H", 0.8333, 0.0, 0.2689], ["H", 0.6667, 0.1667, 0.2689], ["H", 0.8333, 0.5, 0.2689], ["H", 0.0, 0.8333, 0.2689], ["H", 0.0, 0.3333, 0.2689], ["O", 0.3096, 0.6451, 0.6632], ["Ti", 0.799, 0.7955, 0.8271], ["O", 0.8692, 0.1777, 0.6637], ["Ti", 0.7678, 0.2646, 0.7474], ["O", 0.2514, 0.6048, 0.7671], ["Ti", 0.9623, 0.142, 0.7728], ["N", 0.9774, 0.8838, 0.8511], ["O", 0.468, 0.5231, 0.7863], ["N", 0.0142, 0.5097, 0.959], ["O", 0.9168, 0.0837, 0.7205], ["O", 0.5087, 0.65, 0.9109], ["O", 0.1826, 0.8678, 0.7754], ["Ti", 0.7358, 0.0923, 0.8735], ["O", 0.019, 0.3695, 0.9113], ["O", 0.354, 0.1718, 0.6625], ["N", 0.877, 0.0363, 0.8941], ["Ti", 0.4503, 0.477, 0.8872], ["Ti", 0.5655, 0.9695, 0.7485], ["N", 0.6117, 0.9278, 0.9058], ["O", 0.2095, 0.286, 0.7082], ["O", 0.3318, 0.6632, 0.9618], ["O", 0.3255, 0.0704, 0.7188], ["N", 0.9932, 0.0259, 0.9574], ["O", 0.6502, 0.1089, 0.8314], ["O", 0.3735, 0.8435, 0.7311], ["Ti", 0.7885, 0.5474, 0.7666], ["O", 0.3646, 0.9276, 0.9057], ["O", 0.1181, 0.1178, 0.7623], ["La", 0.4841, 0.1679, 0.9237], ["O", 0.1627, 0.1007, 0.9001], ["O", 0.4605, 0.4922, 0.664], ["N", 0.7451, 0.0951, 0.771], ["O", 0.6018, 0.8133, 0.7403], ["O", 0.8944, 0.5781, 0.8568], ["Ti", 0.147, 0.6494, 0.683], ["O", 0.806, 0.6373, 0.6665], ["O", 0.2062, 0.6824, 0.824], ["O", 0.5175, 0.5082, 0.9637], ["Ti", 0.3069, 0.4675, 0.6905], ["N", 0.3352, 0.9755, 0.8297], ["La", 0.7804, 0.8274, 0.7051], ["Ti", 0.6622, 0.8016, 0.8848], ["O", 0.0009, 0.0141, 0.6653], ["O", 0.5531, 0.3387, 0.7111], ["N", 0.788, 0.7422, 0.9061], ["O", 0.997, 0.5151, 0.6612], ["Ti", 0.4297, 0.8298, 0.9277], ["O", 0.0528, 0.7967, 0.9087], ["Ti", 0.3139, 0.8338, 0.8002], ["Ti", 0.4451, 0.6473, 0.7617], ["Ti", 0.6836, 0.9679, 0.8076], ["O", 0.4836, 0.9777, 0.9607], ["O", 0.8503, 0.4274, 0.7187], ["Ti", 0.9803, 0.9209, 0.8929], ["O", 0.3879, 0.2375, 0.8014], ["O", 0.9772, 0.3348, 0.7582], ["N", 0.3149, 0.1699, 0.9599], ["La", 0.8558, 0.3961, 0.8224], ["O", 0.0395, 0.2106, 0.8097], ["N", 0.8287, 0.1737, 0.959], ["N", 0.6206, 0.6073, 0.8565], ["O", 0.7497, 0.6081, 0.729], ["Ti", 0.8503, 0.3384, 0.9334], ["O", 0.6772, 0.3226, 0.9607], ["O", 0.7144, 0.2169, 0.9023], ["O", 0.092, 0.7063, 0.7199], ["O", 0.8279, 0.6683, 0.964], ["Ti", 0.4782, 0.1552, 0.689], ["O", 0.1576, 0.3444, 0.6599], ["Ti", 0.0165, 0.1733, 0.6872], ["O", 0.9685, 0.5762, 0.7751], ["O", 0.498, 0.8245, 0.7915], ["Ti", 0.7345, 0.4732, 0.6966], ["La", 0.1427, 0.033, 0.8091], ["O", 0.1706, 0.3435, 0.9634], ["Ti", 0.8124, 0.0117, 0.9382], ["N", 0.6945, 0.3468, 0.7744], ["La", 0.1001, 0.2611, 0.8684], ["Ti", 0.4946, 0.1442, 0.8126], ["Ti", 0.081, 0.5311, 0.7472], ["Ti", 0.2365, 0.8871, 0.7353], ["O", 0.6195, 0.1224, 0.7214], ["O", 0.8941, 0.257, 0.8573], ["O", 0.5689, 0.415, 0.9008], ["Ti", 0.1823, 0.4969, 0.9333], ["O", 0.4683, 0.0391, 0.7769], ["O", 0.271, 0.3866, 0.9099], ["O", 0.4978, 0.0246, 0.664], ["O", 0.1772, 0.8185, 0.6631], ["O", 0.1606, 0.5124, 0.7095], ["La", 0.366, 0.2944, 0.7483], ["Ti", 0.6537, 0.6675, 0.9426], ["O", 0.7406, 0.6106, 0.8019], ["O", 0.667, 0.8333, 0.6639], ["Ti", 0.1719, 0.1813, 0.94], ["O", 0.4169, 0.5359, 0.727], ["N", 0.6748, 0.8311, 0.9613], ["Ti", 0.9837, 0.6719, 0.9412], ["O", 0.6098, 0.3428, 0.8355], ["N", 0.8452, 0.9303, 0.7957], ["O", 0.2544, 0.6519, 0.9073], ["O", 0.6643, 0.3299, 0.6631], ["La", 0.182, 0.7732, 0.8692], ["O", 0.3604, 0.3862, 0.8504], ["Ti", 0.7627, 0.5678, 0.8837], ["O", 0.1417, 0.809, 0.9638], ["O", 0.8475, 0.5108, 0.9159], ["N", 0.6974, 0.8934, 0.8464], ["Ti", 0.5332, 0.4575, 0.8239]]}, "structure_after_r2scan": {"lattice_angstrom": [[9.228, 5.328, 0.0], [-9.228, 5.328, 0.0], [0.0, 0.0, 43.785]], "sites_fractional": [["Si", 0.9974, 0.5002, 0.6237], ["Si", 0.1683, 0.8325, 0.626], ["Si", 0.9992, 0.0006, 0.6269], ["Si", 0.1649, 0.3364, 0.6231], ["Si", 0.3306, 0.6643, 0.6251], ["Si", 0.3355, 0.1676, 0.6254], ["Si", 0.4933, 0.4986, 0.6267], ["Si", 0.6652, 0.8329, 0.627], ["Si", 0.4997, 0.0024, 0.6269], ["Si", 0.6664, 0.3319, 0.6254], ["Si", 0.8261, 0.66, 0.6282], ["Si", 0.8382, 0.168, 0.6269], ["C", 0.166, 0.6665, 0.6105], ["C", 0.3326, 0.9998, 0.6115], ["C", 0.1665, 0.1665, 0.612], ["C", 0.3323, 0.5009, 0.6102], ["C", 0.4982, 0.8339, 0.6129], ["C", 0.5004, 0.3351, 0.6117], ["C", 0.6635, 0.6647, 0.6128], ["C", 0.8331, 0.9993, 0.612], ["C", 0.6688, 0.166, 0.6124], ["C", 0.8304, 0.4994, 0.6114], ["C", 0.9971, 0.8307, 0.6142], ["C", 0.9978, 0.3342, 0.6103], ["Si", 0.1669, 0.6667, 0.5679], ["Si", 0.3332, 0.9997, 0.5685], ["Si", 0.1665, 0.1661, 0.5685], ["Si", 0.3336, 0.5005, 0.5678], ["Si", 0.4996, 0.8336, 0.569], ["Si", 0.5002, 0.3341, 0.5685], ["Si", 0.6661, 0.666, 0.5692], ["Si", 0.8332, 0.9998, 0.5689], ["Si", 0.6673, 0.1663, 0.5688], ["Si", 0.8323, 0.5, 0.5683], ["Si", 0.9989, 0.8326, 0.5694], ["Si", 0.9991, 0.3333, 0.5678], ["C", 0.1667, 0.5, 0.5541], ["C", 0.3333, 0.8333, 0.5541], ["C", 0.1667, 1.0, 0.5541], ["C", 0.3333, 0.3333, 0.5541], ["C", 0.5, 0.6667, 0.5541], ["C", 0.5, 0.1667, 0.5541], ["C", 0.6667, 0.5, 0.5541], ["C", 0.8333, 0.8333, 0.5541], ["C", 0.6667, 1.0, 0.5541], ["C", 0.8333, 0.3333, 0.5541], ["C", 0.0, 0.6667, 0.5541], ["C", 0.0, 0.1667, 0.5541], ["Si", 0.1667, 0.5, 0.5109], ["Si", 0.3333, 0.8333, 0.5109], ["Si", 0.1667, 1.0, 0.5109], ["Si", 0.3333, 0.3333, 0.5109], ["Si", 0.5, 0.6667, 0.5109], ["Si", 0.5, 0.1667, 0.5109], ["Si", 0.6667, 0.5, 0.5109], ["Si", 0.8333, 0.8333, 0.5109], ["Si", 0.6667, 1.0, 0.5109], ["Si", 0.8333, 0.3333, 0.5109], ["Si", 0.0, 0.6667, 0.5109], ["Si", 0.0, 0.1667, 0.5109], ["C", 0.1667, 0.6667, 0.4965], ["C", 0.3333, 0.0, 0.4965], ["C", 0.1667, 0.1667, 0.4965], ["C", 0.3333, 0.5, 0.4965], ["C", 0.5, 0.8333, 0.4965], ["C", 0.5, 0.3333, 0.4965], ["C", 0.6667, 0.6667, 0.4965], ["C", 0.8333, 0.0, 0.4965], ["C", 0.6667, 0.1667, 0.4965], ["C", 0.8333, 0.5, 0.4965], ["C", 0.0, 0.8333, 0.4965], ["C", 0.0, 0.3333, 0.4965], ["Si", 0.1667, 0.6667, 0.4534], ["Si", 0.3333, 0.0, 0.4534], ["Si", 0.1667, 0.1667, 0.4534], ["Si", 0.3333, 0.5, 0.4534], ["Si", 0.5, 0.8333, 0.4534], ["Si", 0.5, 0.3333, 0.4534], ["Si", 0.6667, 0.6667, 0.4534], ["Si", 0.8333, 0.0, 0.4534], ["Si", 0.6667, 0.1667, 0.4534], ["Si", 0.8333, 0.5, 0.4534], ["Si", 0.0, 0.8333, 0.4534], ["Si", 0.0, 0.3333, 0.4534], ["C", 1.0, 0.5, 0.4391], ["C", 0.1667, 0.8333, 0.4391], ["C", 0.0, 0.0, 0.4391], ["C", 0.1667, 0.3333, 0.4391], ["C", 0.3333, 0.6667, 0.4391], ["C", 0.3333, 0.1667, 0.4391], ["C", 0.5, 0.5, 0.4391], ["C", 0.6667, 0.8333, 0.4391], ["C", 0.5, 1.0, 0.4391], ["C", 0.6667, 0.3333, 0.4391], ["C", 0.8333, 0.6667, 0.4391], ["C", 0.8333, 0.1667, 0.4391], ["Si", 1.0, 0.5, 0.3959], ["Si", 0.1667, 0.8333, 0.3959], ["Si", 0.0, 0.0, 0.3959], ["Si", 0.1667, 0.3333, 0.3959], ["Si", 0.3333, 0.6667, 0.3959], ["Si", 0.3333, 0.1667, 0.3959], ["Si", 0.5, 0.5, 0.3959], ["Si", 0.6667, 0.8333, 0.3959], ["Si", 0.5, 1.0, 0.3959], ["Si", 0.6667, 0.3333, 0.3959], ["Si", 0.8333, 0.6667, 0.3959], ["Si", 0.8333, 0.1667, 0.3959], ["C", 0.1667, 0.6667, 0.3815], ["C", 0.3333, 0.0, 0.3815], ["C", 0.1667, 0.1667, 0.3815], ["C", 0.3333, 0.5, 0.3815], ["C", 0.5, 0.8333, 0.3815], ["C", 0.5, 0.3333, 0.3815], ["C", 0.6667, 0.6667, 0.3815], ["C", 0.8333, 0.0, 0.3815], ["C", 0.6667, 0.1667, 0.3815], ["C", 0.8333, 0.5, 0.3815], ["C", 0.0, 0.8333, 0.3815], ["C", 0.0, 0.3333, 0.3815], ["H", 0.1667, 0.6667, 0.357], ["H", 0.3333, 0.0, 0.357], ["H", 0.1667, 0.1667, 0.357], ["H", 0.3333, 0.5, 0.357], ["H", 0.5, 0.8333, 0.357], ["H", 0.5, 0.3333, 0.357], ["H", 0.6667, 0.6667, 0.357], ["H", 0.8333, 0.0, 0.357], ["H", 0.6667, 0.1667, 0.357], ["H", 0.8333, 0.5, 0.357], ["H", 0.0, 0.8333, 0.357], ["H", 0.0, 0.3333, 0.357], ["Si", 0.005, 0.5022, 0.9993], ["Si", 0.1649, 0.8309, 0.0009], ["Si", 0.9992, 0.003, 0.9978], ["Si", 0.1678, 0.335, 0.0011], ["Si", 0.3348, 0.666, 0.9998], ["Si", 0.3313, 0.1664, 0.9994], ["Si", 0.502, 0.4987, 0.0008], ["Si", 0.6684, 0.8333, 0.001], ["Si", 0.4977, 0.9952, 0.9988], ["Si", 0.6692, 0.331, 0.9985], ["Si", 0.8338, 0.6668, 0.0024], ["Si", 0.8329, 0.1678, 0.9989], ["C", 0.1694, 0.6666, 0.0148], ["C", 0.3331, 0.9993, 0.0134], ["C", 0.1657, 0.1669, 0.0143], ["C", 0.3353, 0.5003, 0.0144], ["C", 0.5004, 0.832, 0.014], ["C", 0.502, 0.3317, 0.0135], ["C", 0.6671, 0.6662, 0.0154], ["C", 0.8341, 0.0018, 0.014], ["C", 0.6647, 0.1637, 0.0135], ["C", 0.8351, 0.499, 0.0139], ["C", 0.9999, 0.8363, 0.0143], ["C", 0.0001, 0.3338, 0.014], ["Si", 0.1671, 0.6663, 0.0575], ["Si", 0.3335, 1.0, 0.057], ["Si", 0.166, 0.1662, 0.0573], ["Si", 0.3337, 0.5001, 0.0575], ["Si", 0.4999, 0.8332, 0.0573], ["Si", 0.5005, 0.3327, 0.0571], ["Si", 0.6667, 0.6666, 0.0581], ["Si", 0.8338, 0.0007, 0.0572], ["Si", 0.666, 0.1657, 0.0569], ["Si", 0.8336, 0.4993, 0.0573], ["Si", 0.0, 0.8347, 0.0574], ["Si", 0.9996, 0.3333, 0.0573], ["C", 0.1667, 0.5, 0.0718], ["C", 0.3333, 0.8333, 0.0718], ["C", 0.1667, 1.0, 0.0718], ["C", 0.3333, 0.3333, 0.0718], ["C", 0.5, 0.6667, 0.0718], ["C", 0.5, 0.1667, 0.0718], ["C", 0.6667, 0.5, 0.0718], ["C", 0.8333, 0.8333, 0.0718], ["C", 0.6667, 1.0, 0.0718], ["C", 0.8333, 0.3333, 0.0718], ["C", 0.0, 0.6667, 0.0718], ["C", 0.0, 0.1667, 0.0718], ["Si", 0.1667, 0.5, 0.115], ["Si", 0.3333, 0.8333, 0.115], ["Si", 0.1667, 1.0, 0.115], ["Si", 0.3333, 0.3333, 0.115], ["Si", 0.5, 0.6667, 0.115], ["Si", 0.5, 0.1667, 0.115], ["Si", 0.6667, 0.5, 0.115], ["Si", 0.8333, 0.8333, 0.115], ["Si", 0.6667, 1.0, 0.115], ["Si", 0.8333, 0.3333, 0.115], ["Si", 0.0, 0.6667, 0.115], ["Si", 0.0, 0.1667, 0.115], ["C", 0.1667, 0.6667, 0.1294], ["C", 0.3333, 0.0, 0.1294], ["C", 0.1667, 0.1667, 0.1294], ["C", 0.3333, 0.5, 0.1294], ["C", 0.5, 0.8333, 0.1294], ["C", 0.5, 0.3333, 0.1294], ["C", 0.6667, 0.6667, 0.1294], ["C", 0.8333, 0.0, 0.1294], ["C", 0.6667, 0.1667, 0.1294], ["C", 0.8333, 0.5, 0.1294], ["C", 0.0, 0.8333, 0.1294], ["C", 0.0, 0.3333, 0.1294], ["Si", 0.1667, 0.6667, 0.1725], ["Si", 0.3333, 0.0, 0.1725], ["Si", 0.1667, 0.1667, 0.1725], ["Si", 0.3333, 0.5, 0.1725], ["Si", 0.5, 0.8333, 0.1725], ["Si", 0.5, 0.3333, 0.1725], ["Si", 0.6667, 0.6667, 0.1725], ["Si", 0.8333, 0.0, 0.1725], ["Si", 0.6667, 0.1667, 0.1725], ["Si", 0.8333, 0.5, 0.1725], ["Si", 0.0, 0.8333, 0.1725], ["Si", 0.0, 0.3333, 0.1725], ["C", 1.0, 0.5, 0.1868], ["C", 0.1667, 0.8333, 0.1868], ["C", 0.0, 0.0, 0.1868], ["C", 0.1667, 0.3333, 0.1868], ["C", 0.3333, 0.6667, 0.1868], ["C", 0.3333, 0.1667, 0.1868], ["C", 0.5, 0.5, 0.1868], ["C", 0.6667, 0.8333, 0.1868], ["C", 0.5, 1.0, 0.1868], ["C", 0.6667, 0.3333, 0.1868], ["C", 0.8333, 0.6667, 0.1868], ["C", 0.8333, 0.1667, 0.1868], ["Si", 1.0, 0.5, 0.23], ["Si", 0.1667, 0.8333, 0.23], ["Si", 0.0, 0.0, 0.23], ["Si", 0.1667, 0.3333, 0.23], ["Si", 0.3333, 0.6667, 0.23], ["Si", 0.3333, 0.1667, 0.23], ["Si", 0.5, 0.5, 0.23], ["Si", 0.6667, 0.8333, 0.23], ["Si", 0.5, 1.0, 0.23], ["Si", 0.6667, 0.3333, 0.23], ["Si", 0.8333, 0.6667, 0.23], ["Si", 0.8333, 0.1667, 0.23], ["C", 0.1667, 0.6667, 0.2444], ["C", 0.3333, 0.0, 0.2444], ["C", 0.1667, 0.1667, 0.2444], ["C", 0.3333, 0.5, 0.2444], ["C", 0.5, 0.8333, 0.2444], ["C", 0.5, 0.3333, 0.2444], ["C", 0.6667, 0.6667, 0.2444], ["C", 0.8333, 0.0, 0.2444], ["C", 0.6667, 0.1667, 0.2444], ["C", 0.8333, 0.5, 0.2444], ["C", 0.0, 0.8333, 0.2444], ["C", 0.0, 0.3333, 0.2444], ["H", 0.1667, 0.6667, 0.2689], ["H", 0.3333, 0.0, 0.2689], ["H", 0.1667, 0.1667, 0.2689], ["H", 0.3333, 0.5, 0.2689], ["H", 0.5, 0.8333, 0.2689], ["H", 0.5, 0.3333, 0.2689], ["H", 0.6667, 0.6667, 0.2689], ["H", 0.8333, 0.0, 0.2689], ["H", 0.6667, 0.1667, 0.2689], ["H", 0.8333, 0.5, 0.2689], ["H", 0.0, 0.8333, 0.2689], ["H", 0.0, 0.3333, 0.2689], ["O", 0.3106, 0.6443, 0.6631], ["Ti", 0.8108, 0.8006, 0.8264], ["O", 0.8713, 0.1768, 0.6638], ["Ti", 0.7786, 0.2677, 0.7468], ["O", 0.2602, 0.5972, 0.7674], ["Ti", 0.9701, 0.141, 0.7735], ["N", 0.9853, 0.8916, 0.8514], ["O", 0.482, 0.5263, 0.7861], ["N", 0.0143, 0.5086, 0.9593], ["O", 0.9229, 0.0836, 0.7206], ["O", 0.5185, 0.6538, 0.9106], ["O", 0.194, 0.8764, 0.7757], ["Ti", 0.7459, 0.1002, 0.874], ["O", 0.0242, 0.37, 0.9116], ["O", 0.3564, 0.1724, 0.6626], ["N", 0.8836, 0.0364, 0.8947], ["Ti", 0.4603, 0.4813, 0.8865], ["Ti", 0.5768, 0.9716, 0.7486], ["N", 0.6228, 0.9287, 0.907], ["O", 0.2141, 0.2876, 0.7083], ["O", 0.3344, 0.6622, 0.9619], ["O", 0.3376, 0.072, 0.719], ["N", 0.9974, 0.0254, 0.9577], ["O", 0.6592, 0.1105, 0.8328], ["O", 0.378, 0.8433, 0.736], ["Ti", 0.7996, 0.5518, 0.7663], ["O", 0.3773, 0.9314, 0.9055], ["O", 0.1252, 0.1169, 0.7624], ["La", 0.4901, 0.1695, 0.9247], ["O", 0.1713, 0.1039, 0.9009], ["O", 0.4625, 0.4918, 0.6639], ["N", 0.756, 0.0975, 0.7716], ["O", 0.6108, 0.8159, 0.7402], ["O", 0.9055, 0.5804, 0.8569], ["Ti", 0.1478, 0.6486, 0.6824], ["O", 0.8079, 0.6374, 0.6662], ["O", 0.2186, 0.6895, 0.8234], ["O", 0.5201, 0.5092, 0.9635], ["Ti", 0.3106, 0.4688, 0.6899], ["N", 0.3455, 0.9808, 0.8305], ["La", 0.7852, 0.8276, 0.7033], ["Ti", 0.6742, 0.8061, 0.8849], ["O", 0.0023, 0.0132, 0.6653], ["O", 0.5623, 0.3417, 0.7115], ["N", 0.7958, 0.7418, 0.9061], ["O", 0.9962, 0.5129, 0.6613], ["Ti", 0.4376, 0.8312, 0.928], ["O", 0.0598, 0.7966, 0.9083], ["Ti", 0.3267, 0.8433, 0.8002], ["Ti", 0.4555, 0.6485, 0.7613], ["Ti", 0.6895, 0.9726, 0.8081], ["O", 0.4867, 0.9776, 0.9609], ["O", 0.8588, 0.4276, 0.7182], ["Ti", 0.9889, 0.9221, 0.8933], ["O", 0.4006, 0.2432, 0.8014], ["O", 0.9846, 0.3376, 0.7596], ["N", 0.3193, 0.1693, 0.9603], ["La", 0.8713, 0.4036, 0.8216], ["O", 0.0523, 0.2131, 0.8104], ["N", 0.8317, 0.1733, 0.9591], ["N", 0.6276, 0.6072, 0.8568], ["O", 0.7615, 0.6119, 0.7285], ["Ti", 0.8583, 0.3427, 0.9341], ["O", 0.6809, 0.3228, 0.9611], ["O", 0.72, 0.2172, 0.9022], ["O", 0.1, 0.7085, 0.72], ["O", 0.8313, 0.6673, 0.9641], ["Ti", 0.4846, 0.1587, 0.6877], ["O", 0.1595, 0.3447, 0.6601], ["Ti", 0.0191, 0.1736, 0.6869], ["O", 0.9811, 0.5835, 0.7749], ["O", 0.5083, 0.8269, 0.792], ["Ti", 0.7422, 0.4747, 0.6963], ["La", 0.1553, 0.0413, 0.8092], ["O", 0.1738, 0.3429, 0.9633], ["Ti", 0.8153, 0.0119, 0.9386], ["N", 0.7082, 0.3517, 0.7741], ["La", 0.1078, 0.2599, 0.8687], ["Ti", 0.5052, 0.1504, 0.8137], ["Ti", 0.0921, 0.5325, 0.7476], ["Ti", 0.2415, 0.8889, 0.7353], ["O", 0.6289, 0.1227, 0.7218], ["O", 0.9043, 0.2611, 0.8576], ["O", 0.5736, 0.4149, 0.9009], ["Ti", 0.1902, 0.4969, 0.9329], ["O", 0.4867, 0.0466, 0.7792], ["O", 0.2791, 0.3945, 0.9095], ["O", 0.5002, 0.0233, 0.6641], ["O", 0.1784, 0.8181, 0.6632], ["O", 0.1677, 0.5161, 0.7097], ["La", 0.3734, 0.2968, 0.7473], ["Ti", 0.6583, 0.6669, 0.9426], ["O", 0.7543, 0.6149, 0.8021], ["O", 0.6668, 0.8323, 0.6638], ["Ti", 0.1761, 0.1792, 0.9409], ["O", 0.4243, 0.5376, 0.7266], ["N", 0.6792, 0.8304, 0.9614], ["Ti", 0.9877, 0.672, 0.9413], ["O", 0.6233, 0.3497, 0.8354], ["N", 0.8576, 0.9357, 0.7957], ["O", 0.2633, 0.6548, 0.9072], ["O", 0.6654, 0.3279, 0.6631], ["La", 0.1939, 0.7762, 0.8691], ["O", 0.3686, 0.3863, 0.8502], ["Ti", 0.7696, 0.5672, 0.8832], ["O", 0.1415, 0.8084, 0.9642], ["O", 0.8515, 0.5104, 0.9158], ["N", 0.7049, 0.8916, 0.8458], ["Ti", 0.5398, 0.4587, 0.8236]]}, "definitions": "The barrier for holes is the channel's valence edge less the insulator's, and that for electrons is the insulator's conduction edge less the channel's. By our own rule, the glass's valence edge passes over one filled level for every 20 anions, which in oxides usually puts it 0.2 to 0.7 eV under the highest, and with nitrogen can put it further. Its conduction edge passes over up to as many empty levels that are spread over fewer than ten atoms.", "run_times": ["r²SCAN and HSE06 on the channel's crystal (8 atoms): 8 s on 16 vCPUs (Intel Xeon).", "melt, quench and vibrations of the glass with PET-MAD, 6 runs (109 atoms): 1,960 to 2,066 s each on 4 vCPUs (AMD EPYC).", "r²SCAN relaxation of the glass in the DFT code, 6 runs (109 atoms): 260 to 819 s each on 16 vCPUs (AMD EPYC, Intel Xeon).", "levels of the glass in the DFT code, once with HSE06 and twice with dielectric-dependent PBE0, 6 runs (109 atoms): 395 to 1,138 s each on 16 vCPUs (AMD EPYC, Intel Xeon).", "melt and quench of the insulator on the channel with PET-MAD, 10 runs (277 atoms): 1,145 to 2,406 s each on 16 vCPUs (AMD EPYC).", "r²SCAN relaxation of the stack in the DFT code, 10 runs (373 atoms): 278 to 535 s each on 16 vCPUs (AMD EPYC, Intel Xeon)."]}